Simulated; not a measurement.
{"formula": "K3Ta2AsSe11", "space_group": "Cc", "property": "relaxed structure and ground state", "method": {"name": "RPBE", "program": "dft", "in_general": "The crystal is relaxed with density functional theory in a plane-wave PAW code, using RPBE, a GGA functional, with spin. DFT starts from a learned potential's guess (PET-MAD or PET-OMat) where that lies near the starting structure, and from the starting structure too where the guess goes far. A few collinear magnetic orders are tried wherever a moment survives, and the relaxation keeps the starting symmetry unless such an order lowers it. All this is at 0 K, for perfectly ordered crystals, without zero-point energy, spin–orbit coupling, a Hubbard U or long-range dispersion forces."}, "values": {"volume_Å3_per_atom": 33.99, "density_g_per_cm3": 4.09, "formation_energy_eV_per_atom": -0.695, "band_gap_eV": 1.31, "least_direct_gap_eV": 1.35, "magnetic_order": "none"}, "structure": {"cell": {"a": 15.713, "b": 14.144, "c": 10.499, "beta": 97.94}, "sites": [["K", "4a", 0, 0.0682, 0], ["K", "4a", 0.1255, 0.4003, 0.757], ["K", "4a", 0.2468, 0.0646, 0.6349], ["Ta", "4a", 0.2049, 0.2277, 0.2703], ["Ta", "4a", 0.3926, 0.2953, 0.0979], ["As", "4a", 0.4664, 0.1539, 0.8387], ["Se", "4a", 0.0361, 0.1623, 0.6818], ["Se", "4a", 0.1046, 0.2931, 0.0729], ["Se", "4a", 0.1211, 0.3454, 0.4122], ["Se", "4a", 0.1418, 0.0818, 0.3235], ["Se", "4a", 0.2252, 0.1989, 0.0266], ["Se", "4a", 0.3069, 0.4495, 0.0274], ["Se", "4a", 0.3066, 0.3985, 0.2444], ["Se", "4a", 0.3206, 0.2586, 0.4741], ["Se", "4a", 0.371, 0.1738, 0.3004], ["Se", "4a", 0.4061, 0.3092, 0.8506], ["Se", "4a", 0.4142, 0.1089, 0.0417]], "relaxed_in": "RPBE", "starting_structure": "a measured one from the Crystallography Open Database", "before_relaxation": {"space_group": "Cc", "cell": {"a": 14.924, "b": 12.938, "c": 9.943, "beta": 100.32}, "sites": [["K", "4a", 0, 0.0675, 0], ["K", "4a", 0.1196, 0.4193, 0.7515], ["K", "4a", 0.2468, 0.0768, 0.6657], ["Ta", "4a", 0.2014, 0.2274, 0.272], ["Ta", "4a", 0.3861, 0.2904, 0.0871], ["As", "4a", 0.4651, 0.1494, 0.818], ["Se", "4a", 0.0383, 0.1704, 0.6733], ["Se", "4a", 0.0902, 0.3098, 0.0718], ["Se", "4a", 0.1208, 0.3481, 0.4265], ["Se", "4a", 0.1297, 0.0765, 0.3289], ["Se", "4a", 0.2062, 0.2015, 0.0126], ["Se", "4a", 0.3006, 0.4625, 0.0241], ["Se", "4a", 0.3089, 0.4046, 0.2488], ["Se", "4a", 0.3337, 0.2471, 0.4821], ["Se", "4a", 0.3703, 0.1554, 0.2944], ["Se", "4a", 0.3952, 0.3136, 0.828], ["Se", "4a", 0.4006, 0.0925, 0.0125]]}}, "measured": ["Measured at an unlisted temperature: a = 14.924 Å, b = 12.938 Å, c = 9.943 Å and β = 100.32° (Do and Kanatzidis, Journal of Alloys and Compounds 381, 41, 2004; COD 1536479). The relaxed volume is 22.4% larger. In the measured cell, the relaxed fractional coordinates put the farthest atom 0.37 Å from its measured place. One K atom's nearest neighbours in the measured crystal include Se at 3.47 Å, and in the relaxed one those two lie 3.95 Å apart."], "notes_on_the_results": {"notes": ["Relaxed K₃Ta₂AsSe₁₁: space group Cc, 34 atoms in the primitive cell, 33.99 Å³ per atom, 4.09 g/cm³", "Neighbours: K1 has 10 Se at 3.51 to 4.17 Å [2 more Se at 4.50 to 4.54 Å]. K2 has 9 Se at 3.69 to 4.22 Å [2 more Se at 4.51 to 4.57 Å]. K3 has 6 Se at 3.44 to 3.90 Å and 1 As at 4.01 Å [1 more Se at 4.15 Å]. Ta1 and Ta2 have 7 Se at 2.38 to 2.97 Å [distorted TaSe₇ pentagonal bipyramid]. As has 3 Se (1 at 2.40, 1 at 2.45 and 1 at 2.47 Å) and 1 K at 4.01 Å. Se1 and Se4 have 1 Ta at 2.38 to 2.39 Å and 4 K at 3.44 to 3.80 Å. Se2, Se6 and Se8 have 1 Se at 2.39 to 2.42 Å, 1 Ta at 2.59 to 2.65 Å (Se–Se–Ta 63 to 64°) and 2 K at 3.50 to 3.80 Å. Se3 and Se11 have 1 As at 2.45 to 2.47 Å, 1 Ta at 2.70 to 2.73 Å (As–Se–Ta 90 to 112°) and 2 K at 3.69 to 3.95 Å. Se5 has 1 Se at 2.42 Å, 2 Ta at 2.65 and 2.97 Å and 3 K (1 at 3.90, 1 at 3.97 and 1 at 4.17 Å). Se7 and Se9 have 1 Se at 2.39 to 2.41 Å, 2 Ta at 2.63 to 2.93 Å and 2 K at 3.80 to 4.22 Å. Se10 has 1 As at 2.40 Å, 1 Ta at 2.64 Å (As–Se–Ta 94°) and 1 K at 4.17 Å. The shortest Ta–Ta distance is 3.79 Å.", "Formation energy: −0.695 eV per atom, from bcc K (space group Im-3m), bcc Ta (space group Im-3m), grey As (space group R-3m) and trigonal Se (space group P3_121).", "Magnetism: no moments survive from a start with parallel spins.", "Band gap (RPBE): 1.31 eV, indirect, from the zone-boundary point k = (1, 0, 0) to a point near k = (0.9, 0.01, −0.54). At their nearest, the two edges' k-points lie 0.28 Å⁻¹ apart. The least direct gap is 1.35 eV, at a point near k = (0.74, 0.07, −0.55). Here k is in the reciprocal axes of the conventional cell."]}, "run_times": {"this_calculation": ["The learned potential PET-MAD, first guess at the structure, which DFT may not use (34 atoms): 11 s on 4 vCPUs (Intel Xeon).", "RPBE single point (34 atoms, 12 k-points, spin-polarised): 46 s on 16 vCPUs (Intel Xeon).", "RPBE relaxation, 3 runs (34 atoms): from 51 s (12 k-points, 10 steps) to 63 s (36 k-points, 2 steps) on 16 vCPUs, summing to 2.8 min.", "RPBE single point with band energies, 3 runs (34 atoms, 12 k-points): from 48 s (bands at 31 k-points) to 66 s (bands at 45 k-points) on 16 vCPUs (Intel Xeon), summing to 2.8 min.", "Together these used 1.7 vCPU-hours."]}}